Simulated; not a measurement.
{"material": "amorphous Ta₀.₇Hf₀.₃O₂.₃₅ on monolayer MoS₂", "family": "amorphous insulators on monolayer channels", "design": {"channel": "MoS2", "host": "Ta", "guest": "Hf", "share": 0.3, "nitrogen": 0}, "what": "one periodic stack of amorphous Ta₀.₇Hf₀.₃O₂.₃₅ and monolayer MoS₂, with two interfaces", "formula": "Hf10Mo12Ta24H8O84S24", "method": "A stack is periodic, with one perfect trigonal prismatic sheet of 12 formula units between the two faces of a film of the insulator. The film was melted and quenched alone by the learned potential PET-MAD, with every mass set to 25 u, and four hydrogens on each face, which extra anions balance (two H₂O in an oxide). Restraints kept it within 21 Å, the anions apart, and each hydrogen on an anion near its face. That potential, with D3's dispersion, laid the sheet on the film and set the stack's height. Then r²SCAN+rVV10 relaxed its atoms for up to about eight steps at Γ, and r²SCAN at one other k-point lined up the sheet and the film's middle by the potentials at their atoms. The insulator's edges are medians over 6 cells of the glass alone, which PET-MAD quenched and r²SCAN relaxed. They are from PBE0 with 1/ε∞ of exact exchange, in one snapshot of PET-MAD's zero-point and 300 K vibrations. The sheet is cut from the 2H crystal, as r²SCAN+rVV10 relaxes that. Its edges are the free sheet's in HSE06, each moved as spin–orbit coupling moves r²SCAN's. The code is our DFT code, but for the crystal, the spin–orbit shifts and the glass's ε∞, which are VASP's.", "check_against_measurements": {"summary": "This method failed its check, against 20 barriers for holes by photoemission on MoS₂ and WS₂ of one or more layers. A change of insulator was 1.31 eV off (root mean square), where 0.5 was allowed and predicting no change gives 1.28. The values were 1.0 eV off, and the worst, one each of TiO₂ and ZnO, 2.5 eV. Three changes of channel on silica were 0.95 eV off, against 0.57. Six conduction edges by internal photoemission were from 0.4 eV too low to 1.4 eV too high. These figures are from before hydrogen was tethered to the anions in the melt. The channel's gap, which the barrier for electrons subtracts, is unchecked, as are the density, the permittivity and the bonds.", "properties": {}}, "caveats": ["The barriers rest on the dipoles of the film's faces, which the potential and the assumed amount of hydrogen set, and the standard errors leave that out. The potential feels no long-range field, and nothing keeps a film unpolarised. So a stack's barriers are for the film's middle, between faces whose own can differ by 2 eV. An insulator that is grown on a sheet may meet it quite differently, and its screening of the sheet's gap isn't included.", "A stack has a gap if r²SCAN gives it over 0.3 eV at its one k-point. The others are averaged in, and the mean is unsound if they are the majority.", "By our own rule, a cell is partly crystallised if its cations' strongest Bragg peak is over half a perfect crystal's. Glassy ones have 0.15 to 0.4 of it, and some lie between.", "The hybrid's gaps of these glasses can miss those of real films by about 2 eV either way. Silica's is 9.9 eV against a measured 8.9 (Afanas'ev and Stesmans, 2000).", "The quick quench leaves defects in some films, such as molecules of water, or silicon with under four anions."], "this_stack": {"electron_barrier_ev": 0.943, "hole_barrier_ev": 2.716, "r2scan_gap_at_one_k_point_ev": 2.131}, "mean_of_all_stacks": {"electron_barrier_ev": 1.596, "hole_barrier_ev": 2.063, "percent_with_a_gap": 100.0}, "partly_crystallised": false, "strongest_bragg_peak_of_the_cations": 0.235, "closest_pair_across_without_hydrogen": {"atoms": "S–O", "angstrom": 2.94}, "hydrogens_on_no_anion": 0, "quench_ps": 13.8, "structure_from_learned_potential": {"lattice_angstrom": [[11.0, 0.0, 0.0], [-5.5, 9.526, 0.0], [0.0, 0.0, 26.136]], "sites_fractional": [["Mo", 0.1667, 0.6552, 0.0606], ["S", 0.8339, 0.323, 0.0022], ["S", 0.8324, 0.3222, 0.1208], ["Mo", 0.3327, 0.9875, 0.0607], ["S", 0.9993, 0.6558, 0.0017], ["S", 0.0008, 0.6565, 0.1207], ["Mo", 0.1668, 0.155, 0.0618], ["S", 0.8338, 0.8229, 0.0019], ["S", 0.8324, 0.821, 0.1208], ["Mo", 0.3331, 0.4893, 0.0602], ["S", 0.0005, 0.1541, 0.0033], ["S", 0.9997, 0.155, 0.1218], ["Mo", 0.4999, 0.8214, 0.06], ["S", 0.1649, 0.4873, 0.0013], ["S", 0.1679, 0.49, 0.1203], ["Mo", 0.4987, 0.3214, 0.0604], ["S", 0.1657, 0.9884, 0.0017], ["S", 0.1664, 0.9879, 0.1205], ["Mo", 0.666, 0.6553, 0.0607], ["S", 0.3317, 0.3211, 0.0012], ["S", 0.3339, 0.325, 0.1198], ["Mo", 0.8329, 0.9878, 0.0619], ["S", 0.5, 0.6551, 0.0006], ["S", 0.4992, 0.6558, 0.1197], ["Mo", 0.6666, 0.1551, 0.0609], ["S", 0.3329, 0.8216, 0.0008], ["S", 0.3347, 0.8212, 0.1194], ["Mo", 0.8332, 0.4892, 0.0613], ["S", 0.4999, 0.1547, 0.0012], ["S", 0.4995, 0.155, 0.1198], ["Mo", 0.9995, 0.822, 0.0612], ["S", 0.6668, 0.4887, 0.0013], ["S", 0.6641, 0.4873, 0.1198], ["Mo", 1.0, 0.3218, 0.0617], ["S", 0.6683, 0.9895, 0.0015], ["S", 0.6645, 0.9877, 0.1203], ["O", 0.1822, 0.3288, 0.4385], ["O", 0.6839, 0.7264, 0.3006], ["O", 0.5451, 0.1895, 0.3975], ["O", 0.2159, 0.0361, 0.5785], ["O", 0.3498, 0.188, 0.2143], ["Hf", 0.6296, 0.0942, 0.6303], ["Hf", 0.9639, 0.6004, 0.6301], ["O", 0.1844, 0.6827, 0.6655], ["Ta", 0.6635, 0.6608, 0.4827], ["Ta", 0.4176, 0.7043, 0.7732], ["O", 0.8171, 0.9617, 0.35], ["O", 0.0169, 0.3451, 0.7054], ["O", 0.7139, 0.8071, 0.847], ["O", 0.1591, 0.2686, 0.8261], ["Ta", 0.3816, 0.7368, 0.3797], ["O", 0.9045, 0.9236, 0.5672], ["O", 0.8962, 0.5261, 0.7061], ["Ta", 0.043, 0.8961, 0.6028], ["O", 0.3408, 0.9308, 0.5127], ["O", 0.1183, 0.487, 0.8545], ["O", 0.0966, 0.1929, 0.5443], ["O", 0.7599, 0.5983, 0.2256], ["O", 0.297, 0.7779, 0.7567], ["O", 0.2781, 0.0353, 0.7462], ["O", 0.5772, 0.2583, 0.4907], ["O", 0.1946, 0.6918, 0.357], ["Ta", 0.2301, 0.1632, 0.7802], ["O", 0.0346, 0.7312, 0.2778], ["O", 0.6773, 0.6984, 0.4111], ["Ta", 0.1163, 0.8077, 0.3471], ["O", 0.3208, 0.1481, 0.4485], ["Ta", 0.2086, 0.1948, 0.4082], ["O", 0.4518, 0.6911, 0.3171], ["Ta", 0.764, 0.9231, 0.7885], ["O", 0.3996, 0.3406, 0.7702], ["O", 0.6169, 0.7942, 0.5147], ["O", 0.0709, 0.0638, 0.3605], ["O", 0.7659, 0.0094, 0.262], ["O", 0.0623, 0.0525, 0.4587], ["Ta", 0.276, 0.8887, 0.7043], ["O", 0.9041, 0.7548, 0.3469], ["O", 0.3709, 0.5604, 0.3964], ["O", 0.4747, 0.9224, 0.2946], ["Ta", 0.8662, 0.7429, 0.2735], ["O", 0.285, 0.9187, 0.2177], ["O", 0.8726, 0.7293, 0.6477], ["Ta", 0.0076, 0.3064, 0.5656], ["O", 0.1622, 0.2254, 0.2719], ["O", 0.5446, 0.9082, 0.5854], ["O", 0.0415, 0.7407, 0.5738], ["O", 0.1909, 0.0508, 0.8401], ["O", 0.6972, 0.2202, 0.6967], ["Hf", 0.5422, 0.6941, 0.5901], ["O", 0.1085, 0.4364, 0.5165], ["O", 0.8808, 0.0898, 0.8198], ["O", 0.3665, 0.6509, 0.5473], ["O", 0.0913, 0.1502, 0.7373], ["O", 0.8539, 0.8283, 0.4804], ["O", 0.3516, 0.7218, 0.4566], ["O", 0.8508, 0.1646, 0.6264], ["O", 0.5988, 0.2151, 0.5873], ["Ta", 0.4699, 0.0618, 0.3364], ["O", 0.3792, 0.9368, 0.4005], ["Ta", 0.3517, 0.2699, 0.2779], ["O", 0.5558, 0.6535, 0.7429], ["O", 0.7228, 0.5145, 0.4861], ["O", 0.573, 0.87, 0.3842], ["O", 0.2619, 0.9822, 0.3242], ["Hf", 0.966, 0.0905, 0.2942], ["Ta", 0.7341, 0.7109, 0.6937], ["O", 0.787, 0.474, 0.592], ["Ta", 0.6239, 0.3888, 0.5522], ["O", 0.6196, 0.5098, 0.6876], ["O", 0.0221, 0.4583, 0.6116], ["O", 0.8145, 0.0338, 0.7178], ["Ta", 0.8213, 0.16, 0.3896], ["O", 0.1242, 0.8739, 0.667], ["O", 0.4694, 0.514, 0.4806], ["Ta", 0.4379, 0.0676, 0.4599], ["O", 0.3372, 0.2911, 0.6712], ["Hf", 0.2525, 0.2223, 0.6009], ["O", 0.3991, 0.5578, 0.6433], ["Hf", 0.9065, 0.8852, 0.4056], ["Hf", 0.5239, 0.5514, 0.3475], ["Hf", 0.686, 0.3791, 0.4246], ["O", 0.4426, 0.9817, 0.6699], ["Ta", 0.4333, 0.453, 0.7107], ["Ta", 0.0099, 0.2962, 0.8399], ["Hf", 0.2005, 0.5135, 0.6622], ["O", 0.4884, 0.2098, 0.2979], ["O", 0.3889, 0.6466, 0.8367], ["O", 0.6439, 0.47, 0.3695], ["O", 0.8759, 0.3282, 0.7979], ["O", 0.0507, 0.0615, 0.6439], ["O", 0.4371, 0.3357, 0.5689], ["O", 0.9667, 0.2398, 0.3446], ["O", 0.3461, 0.309, 0.3565], ["O", 0.47, 0.4601, 0.2743], ["O", 0.9385, 0.2405, 0.9067], ["O", 0.2929, 0.5187, 0.7322], ["O", 0.5815, 0.8919, 0.7783], ["O", 0.0758, 0.8468, 0.4118], ["O", 0.5782, 0.008, 0.4753], ["O", 0.6749, 0.1026, 0.3418], ["O", 0.6366, 0.5944, 0.5622], ["O", 0.9545, 0.9254, 0.2522], ["Hf", 0.2953, 0.5196, 0.4754], ["Ta", 0.4623, 0.8523, 0.5173], ["Ta", 0.9279, 0.0338, 0.5075], ["O", 0.8593, 0.1615, 0.5272], ["O", 0.138, 0.3208, 0.6244], ["Ta", 0.6367, 0.8851, 0.3108], ["O", 0.8388, 0.0424, 0.4402], ["O", 0.8386, 0.8217, 0.7502], ["O", 0.8311, 0.322, 0.4176], ["O", 0.6654, 0.7962, 0.6517], ["Ta", 0.9697, 0.148, 0.6802], ["Ta", 0.8568, 0.3528, 0.7283], ["H", 0.6588, 0.5405, 0.2284], ["H", 0.3316, 0.0903, 0.2124], ["H", 0.1941, 0.8583, 0.2333], ["H", 0.3499, 0.9029, 0.2379], ["H", 0.6257, 0.7334, 0.8601], ["H", 0.2203, 0.5543, 0.8544], ["H", 0.8715, 0.1427, 0.912], ["H", 0.1572, 0.0749, 0.8702]]}, "structure_after_r2scan": {"lattice_angstrom": [[11.0, 0.0, 0.0], [-5.5, 9.526, 0.0], [0.0, 0.0, 26.136]], "sites_fractional": [["Mo", 0.1128, 0.6004, 0.0605], ["S", 0.7797, 0.268, 0.0013], ["S", 0.7793, 0.2669, 0.1207], ["Mo", 0.2798, 0.9335, 0.0604], ["S", 0.9455, 0.6007, 0.0012], ["S", 0.9469, 0.6006, 0.1207], ["Mo", 0.1133, 0.1005, 0.0609], ["S", 0.7796, 0.7672, 0.0014], ["S", 0.7794, 0.7674, 0.121], ["Mo", 0.2794, 0.4342, 0.0602], ["S", 0.9453, 0.0988, 0.0021], ["S", 0.9466, 0.1008, 0.1209], ["Mo", 0.4463, 0.7672, 0.0603], ["S", 0.1125, 0.4342, 0.001], ["S", 0.1134, 0.4343, 0.1205], ["Mo", 0.4457, 0.2673, 0.0604], ["S", 0.1125, 0.9335, 0.0011], ["S", 0.1144, 0.9343, 0.1207], ["Mo", 0.6129, 0.6006, 0.061], ["S", 0.2788, 0.2669, 0.0005], ["S", 0.2794, 0.2688, 0.1198], ["Mo", 0.7788, 0.9332, 0.0613], ["S", 0.4471, 0.6008, 0.0007], ["S", 0.4456, 0.6005, 0.1204], ["Mo", 0.6133, 0.1006, 0.0605], ["S", 0.2795, 0.7669, 0.0005], ["S", 0.2795, 0.7663, 0.1198], ["Mo", 0.7794, 0.434, 0.0611], ["S", 0.4466, 0.1005, 0.0006], ["S", 0.4471, 0.1009, 0.1195], ["Mo", 0.9463, 0.7674, 0.0612], ["S", 0.6133, 0.4344, 0.0011], ["S", 0.6114, 0.4327, 0.1206], ["Mo", 0.9463, 0.2676, 0.0609], ["S", 0.6138, 0.9341, 0.0008], ["S", 0.6117, 0.9334, 0.1207], ["O", 0.1979, 0.3464, 0.4377], ["O", 0.701, 0.7405, 0.3017], ["O", 0.563, 0.2059, 0.3994], ["O", 0.2292, 0.0499, 0.5787], ["O", 0.36, 0.1934, 0.217], ["Hf", 0.6455, 0.1108, 0.63], ["Hf", 0.9845, 0.6213, 0.6306], ["O", 0.2051, 0.6987, 0.6636], ["Ta", 0.6798, 0.6784, 0.4828], ["Ta", 0.4329, 0.7216, 0.7722], ["O", 0.8306, 0.9778, 0.3497], ["O", 0.0294, 0.3609, 0.7043], ["O", 0.7283, 0.8244, 0.8465], ["O", 0.1735, 0.2802, 0.8268], ["Ta", 0.3983, 0.7588, 0.377], ["O", 0.9159, 0.9402, 0.5678], ["O", 0.9152, 0.546, 0.7063], ["Ta", 0.054, 0.9101, 0.6019], ["O", 0.3573, 0.9485, 0.514], ["O", 0.1366, 0.5027, 0.8534], ["O", 0.1095, 0.2076, 0.5443], ["O", 0.7796, 0.6083, 0.2275], ["O", 0.3113, 0.7947, 0.7555], ["O", 0.2874, 0.0507, 0.7432], ["O", 0.5928, 0.2768, 0.4915], ["O", 0.2067, 0.7116, 0.3584], ["Ta", 0.2431, 0.1805, 0.7801], ["O", 0.0575, 0.7575, 0.2786], ["O", 0.693, 0.7158, 0.4116], ["Ta", 0.1347, 0.8325, 0.348], ["O", 0.3372, 0.1682, 0.449], ["Ta", 0.2214, 0.2096, 0.4084], ["O", 0.4695, 0.7047, 0.3162], ["Ta", 0.7791, 0.9391, 0.7879], ["O", 0.4153, 0.3548, 0.77], ["O", 0.635, 0.8124, 0.515], ["O", 0.0817, 0.0795, 0.3609], ["O", 0.7738, 0.0218, 0.2619], ["O", 0.0775, 0.0691, 0.4596], ["Ta", 0.2898, 0.9051, 0.7034], ["O", 0.9214, 0.7714, 0.3472], ["O", 0.3838, 0.5791, 0.3948], ["O", 0.4743, 0.9222, 0.3034], ["Ta", 0.8823, 0.7571, 0.2738], ["O", 0.3094, 0.9295, 0.2185], ["O", 0.8834, 0.7442, 0.6464], ["Ta", 0.0233, 0.3241, 0.5645], ["O", 0.1757, 0.2395, 0.2731], ["O", 0.5602, 0.9238, 0.5855], ["O", 0.0518, 0.7556, 0.572], ["O", 0.2057, 0.0609, 0.8378], ["O", 0.7154, 0.2363, 0.696], ["Hf", 0.558, 0.7129, 0.5903], ["O", 0.127, 0.455, 0.516], ["O", 0.8981, 0.1067, 0.8181], ["O", 0.3834, 0.6682, 0.546], ["O", 0.109, 0.1744, 0.7361], ["O", 0.8702, 0.8436, 0.4811], ["O", 0.3714, 0.7431, 0.4553], ["O", 0.8665, 0.1803, 0.6249], ["O", 0.6175, 0.2333, 0.5876], ["Ta", 0.4862, 0.0822, 0.3385], ["O", 0.391, 0.9555, 0.4018], ["Ta", 0.3648, 0.2805, 0.279], ["O", 0.5684, 0.6684, 0.7415], ["O", 0.7394, 0.5324, 0.4872], ["O", 0.59, 0.8867, 0.3853], ["O", 0.2786, 0.0122, 0.326], ["Hf", 0.9791, 0.1071, 0.2934], ["Ta", 0.7479, 0.7246, 0.6937], ["O", 0.8042, 0.494, 0.5924], ["Ta", 0.6411, 0.4086, 0.553], ["O", 0.634, 0.5227, 0.6886], ["O", 0.0371, 0.475, 0.6111], ["O", 0.8294, 0.0491, 0.717], ["Ta", 0.831, 0.1707, 0.3893], ["O", 0.1316, 0.8756, 0.6656], ["O", 0.4843, 0.5318, 0.4797], ["Ta", 0.452, 0.0856, 0.4613], ["O", 0.3502, 0.3068, 0.6704], ["Hf", 0.2657, 0.2365, 0.6002], ["O", 0.4142, 0.5727, 0.6425], ["Hf", 0.9195, 0.9006, 0.4058], ["Hf", 0.5367, 0.5637, 0.3476], ["Hf", 0.7046, 0.3955, 0.4262], ["O", 0.4561, 0.9997, 0.669], ["Ta", 0.4474, 0.4669, 0.7104], ["Ta", 0.0253, 0.3116, 0.8404], ["Hf", 0.2156, 0.5275, 0.662], ["O", 0.5103, 0.2284, 0.2982], ["O", 0.4077, 0.6664, 0.8358], ["O", 0.6566, 0.4843, 0.3724], ["O", 0.8933, 0.3454, 0.7979], ["O", 0.0665, 0.0758, 0.6445], ["O", 0.4522, 0.3493, 0.5697], ["O", 0.9765, 0.2527, 0.3447], ["O", 0.3603, 0.3221, 0.3571], ["O", 0.4847, 0.4708, 0.2754], ["O", 0.9549, 0.2586, 0.9067], ["O", 0.3069, 0.5326, 0.7318], ["O", 0.5972, 0.9086, 0.7768], ["O", 0.09, 0.8663, 0.4131], ["O", 0.5927, 0.0253, 0.4749], ["O", 0.6875, 0.1178, 0.3402], ["O", 0.6491, 0.6096, 0.5623], ["O", 0.9628, 0.9393, 0.2527], ["Hf", 0.3117, 0.5391, 0.4732], ["Ta", 0.4765, 0.8681, 0.5168], ["Ta", 0.9408, 0.0489, 0.5073], ["O", 0.8753, 0.1807, 0.5256], ["O", 0.1522, 0.3365, 0.6235], ["Ta", 0.6519, 0.8975, 0.3114], ["O", 0.8526, 0.0538, 0.4398], ["O", 0.8525, 0.836, 0.75], ["O", 0.8461, 0.3342, 0.4183], ["O", 0.6799, 0.8119, 0.6522], ["Ta", 0.9837, 0.164, 0.6793], ["Ta", 0.8721, 0.3711, 0.7287], ["H", 0.6802, 0.541, 0.2271], ["H", 0.3493, 0.0984, 0.2138], ["H", 0.2166, 0.8673, 0.2326], ["H", 0.372, 0.9104, 0.2386], ["H", 0.6412, 0.7532, 0.8613], ["H", 0.238, 0.5707, 0.8538], ["H", 0.9061, 0.1618, 0.9179], ["H", 0.1748, 0.0794, 0.8698]]}, "definitions": "The barrier for holes is the channel's valence edge less the insulator's, and that for electrons is the insulator's conduction edge less the channel's. By our own rule, the glass's valence edge passes over one filled level for every 20 anions, which in oxides usually puts it 0.2 to 0.7 eV under the highest, and with nitrogen can put it further. Its conduction edge passes over up to as many empty levels that are spread over fewer than ten atoms.", "run_times": ["r²SCAN and HSE06 on the channel in our DFT code, 2 runs (3 to 12 atoms): 8 to 30 s each on 16 vCPUs (AMD EPYC, Intel Xeon).", "melt, quench and vibrations of the glass with PET-MAD, 6 runs (97 atoms): 1,628 to 2,008 s each on 4 vCPUs (AMD EPYC).", "r²SCAN relaxation of the glass in our DFT code, 6 runs (97 atoms): 129 to 604 s each on 16 vCPUs (AMD EPYC, Intel Xeon).", "levels of the glass in our DFT code, once with HSE06 and twice with dielectric-dependent PBE0, 6 runs (97 atoms): 219 to 440 s each on 16 vCPUs (AMD EPYC, Intel Xeon).", "melt and quench of the film with PET-MAD, 16 runs (126 atoms): 765 to 1,824 s each on 4 vCPUs (AMD EPYC, Intel Xeon).", "relaxation of the sheet on the film with PET-MAD and D3, 16 runs (162 atoms): 427 to 564 s each on 4 vCPUs (AMD EPYC).", "r²SCAN+rVV10 relaxation of the stack in our DFT code, 16 runs (162 atoms): 81 to 314 s each on 16 vCPUs (AMD EPYC, Intel Xeon)."]}